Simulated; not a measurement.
{"formula": "La2ZnGa", "space_group": "Fm-3m", "property": "Bader charges", "method": {"name": "r²SCAN, with Bader's analysis of the density", "program": "our DFT code", "known_error": "In our tests on over 100 crystals, our DFT code's and VASP's mean charges of an element differed by 0.01 e in the median, and by about 0.3 e at most, in perchlorates, where our DFT code's match a calculation with all the electrons."}, "notes": ["A Bader charge is not an oxidation state: in a salt it's usually smaller, and in an alloy it also counts how the atoms share the space.", "Our own script averages the atoms' charges, and gives any maximum of the density on a bond between two like atoms of a non-metal or metalloid to those atoms.", "Electrons between the atoms, as in an electride, count as an atom's unless the density has a maximum there."], "values": {"mean_charges_e": {"La": 1.17, "Zn": -0.92, "Ga": -1.43}, "mean_basin_volumes_Å3": {"La": 25.3, "Zn": 25.9, "Ga": 30.4}}, "structure": {"cell": {"a": 7.533}, "sites": [["La", "8c", 0.25, 0.25, 0.25], ["Zn", "4a", 0, 0, 0], ["Ga", "4b", 0.5, 0.5, 0.5]], "relaxed_in": "r²SCAN", "starting_structure": "a calculated one from the Alexandria database"}, "ground_state": {"method": "r²SCAN", "program": "our DFT code", "energy_above_hull_meV_per_atom": 25, "magnetic_order": "none"}, "run_times": {"this_property": ["Our DFT code, r²SCAN single point with Bader charges (4 atoms, 2,000 k-points): 9 s on 4 vCPUs (AMD EPYC)."]}}